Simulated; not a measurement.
{"formula": "Zn2SiO4", "space_group": "Pnma", "property": "point defect", "of": {"defect": "Al on Zn's site"}, "method": {"name": "r²SCAN supercell at one k-point, searched from several starting structures in PBEsol, corrected for its size, and set against HSE06's band edges", "program": "VASP 6.6.1, with our DFT code for the band edges and the permittivity, and pydefect 0.10.1 for the correction", "known_error": "Twenty donors' levels were 0.15 eV from measured ones on average, but the seven deeper than 0.1 eV were 0.4 off and the worst 1.4; formation energies were 0.5 eV off for Schottky and Frenkel pairs, nearly all in halides, and a like calculation of neutral oxygen vacancies was 0.8 eV off."}, "notes": ["Charges from +1 to −1 were calculated, in a supercell of 112 atoms whose images lie 12.1 Å apart. There, at one mean-value k-point, away from Γ, VASP relaxed ten defect structures with PBEsol, and then, with r²SCAN, the best at each charge that the defect held. A relaxation stops, often at its first step in the second functional, once it is predicted to gain under 4 meV more in the first or 8 meV in the second, and that gain is counted. One that runs out of steps may have up to 50 meV left. The size correction (after Kumagai and Oba) uses a static permittivity of 6.2 to 6.8 by axis.", "The remaining notes are on the crystal's structure and ground state.", "The measured crystal that matches it was made under high pressure, and may be only metastable at normal pressure.", "A real form can lie above another if it is made at high pressure or temperature. DFT can also misrank two forms, as r²SCAN puts rutile above anatase, and hcp Co above bcc.", "The gap in r²SCAN is typically 20 to 30% too narrow, by our tests."], "caution": "Some of these results are doubtful; see the notes after them.", "structure": {"cell": {"a": 10.279, "b": 6.657, "c": 5.064}, "sites": [["Zn", "8d", 0.156, 0.0004, 0.1755], ["Si", "4c", 0.4079, 0.25, 0.1767], ["O", "4c", 0.0606, 0.25, 0.2383], ["O", "4c", 0.3878, 0.25, 0.8567], ["O", "8d", 0.1629, 0.5497, 0.795]], "relaxed_in": "r²SCAN", "starting_structure": "a measured one from the Crystallography Open Database"}, "values": {"host_band_gap_eV": 4.71, "stable_charges": [1, 0], "further_charges_may_be_stable": true, "transition_levels": [{"charges": "+1/0", "above_valence_band_eV": 4.58, "below_conduction_band_eV": 0.12, "kind": "shallow donor"}], "formation_energy_with_fermi_level_at_valence_band_top_eV": {"+1": -2.78, "0": 1.81}, "formation_energy_with_fermi_level_in_mid_gap_eV": -0.43, "growth_for_these_energies": {"favours_the_defect": "most", "chemical_potentials_from_elements_at_0_K_eV": {"Al": -3.46, "Zn": 0.0}, "in_equilibrium_with": ["elemental Zn", "solid SiO₂ from the Materials Project", "solid ZnAl₂O₄ from the Materials Project"]}}, "ground_state": {"method": "r²SCAN", "program": "our DFT code", "energy_above_hull_meV_per_atom": 14, "magnetic_order": "none"}, "notes_on_the_results": {"notes": ["Aligned by the mean electrostatic potential, HSE06's valence-band top lies 0.92 eV below r²SCAN's, and its conduction-band bottom 0.41 eV above r²SCAN's, whose gap is 3.37 eV with the supercell's settings. Unless it is said below, a deep level stays put while those edges move, so its depth changes by that edge's shift.", "The level (+1/0) is shallow: no deeper state of its electron was found by a search that began in PBEsol, and a hydrogen-like model with a calculated band mass of 0.38 free-electron masses binds it by roughly 0.12 eV.", "At a charge of +1, it has 4 O at 1.78 Å, where Zn had 4 O at 1.96 to 1.98 Å.", "At a charge of −1 the extra electrons spread widely from each of the search's usual starting structures that settled in PBEsol, whose conduction band lies too low. So four distorted starting structures were relaxed again at a k-point where that band lies 0.96 eV higher. None gave a settled structure with those electrons localised in the gap. A DX centre isn't ruled out.", "O₂ is taken as no richer than at 1000 K and 1 bar, and all else is at 0 K. With the Fermi level less than 2.78 eV above the valence-band top its energy is below zero, so it would form until it had pushed the Fermi level back.", "Only the nearest neighbours are listed, so longer bonds may be left out. HSE06 often makes so wide a gap too narrow, by a few tenths of an eV or, in the widest, by over 2 eV, so levels may lie further from one edge or both than is given, and one just inside the true gap may be missed. The edges' error also passes into the formation energies of charged states, and of those with a shallow or localised carrier.", "The remaining notes are on the crystal's structure and ground state.", "The crystal lies 14 meV per atom above another structure of this formula, a measured one (COD 9007627) in space group R-3."]}, "run_times": {"this_property": ["Our DFT code, r²SCAN single point (28 atoms, 36 k-points): 15 s on 4 vCPUs (AMD EPYC).", "Our DFT code, HSE06 single point (28 atoms, 18 k-points): 49 s on 16 vCPUs (AMD EPYC).", "Our DFT code, r²SCAN single point with band energies (28 atoms, 64 k-points, bands at 4 k-points): 20 s on 4 vCPUs (AMD EPYC).", "Our DFT code, r²SCAN DFPT Γ-point phonons, permittivity and Born charges with their ground state (28 atoms, 36 k-points, further k-points of its own for the field's response): 82 s on 16 vCPUs (AMD EPYC).", "pydefect, finite-size charge corrections, 9 runs: 2 to 3 s each on 4 vCPUs (AMD EPYC), summing to 21 s.", "Its runs, timed or not, include those on the perfect crystal, and any on an element, but not those behind its hull of competing phases."]}}